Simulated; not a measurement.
{"formula": "C34H35N3O2", "space_group": "P1", "property": "electric field gradients and quadrupole couplings", "method": {"name": "r²SCAN+rVV10", "program": "dft", "known_error": "In our tests on 74 crystals, 83 quadrupole couplings of various elements lay typically 10% from the measured ones, and within 25% four times in five, though small ones can be far off."}, "notes": ["The gradients are for atoms at rest. Vzz is the tensor's principal value of largest size. A coupling is the size of eQVzz/h, for the isotope's tabulated quadrupole moment Q (Stone, IAEA, INDC(NDS)-0833, 2021). A site's number counts its element's sites in the structure's order.", "Our tests had no ²H, and no ¹⁴N in a molecule. Where water or a CH₃, NH₃ or NH₄ group turns, a measured coupling is an average, and can be far smaller.", "The remaining notes are on the crystal's structure and ground state.", "In a crystal of molecules, the gap in r²SCAN+rVV10 was typically 35 to 45% narrower than by G₀W₀ in our tests."], "caution": "Some of these results are doubtful; see the notes after them.", "values": {"sites": {"C1": {"Vzz_1e21_V_per_m2": 0.7, "asymmetry": 0.52}, "C2": {"Vzz_1e21_V_per_m2": 2.73, "asymmetry": 0.19}, "C3": {"Vzz_1e21_V_per_m2": 3.07, "asymmetry": 0.09}, "C4": {"Vzz_1e21_V_per_m2": 0.73, "asymmetry": 0.31}, "C5": {"Vzz_1e21_V_per_m2": 2.8, "asymmetry": 0.31}, "C6": {"Vzz_1e21_V_per_m2": 2.92, "asymmetry": 0.16}, "C7": {"Vzz_1e21_V_per_m2": 2.65, "asymmetry": 0.39}, "C8": {"Vzz_1e21_V_per_m2": 2.88, "asymmetry": 0.11}, "C9": {"Vzz_1e21_V_per_m2": 3.08, "asymmetry": 0.08}, "C10": {"Vzz_1e21_V_per_m2": 2.9, "asymmetry": 0.26}, "C11": {"Vzz_1e21_V_per_m2": 2.96, "asymmetry": 0.25}, "C12": {"Vzz_1e21_V_per_m2": 2.82, "asymmetry": 0.6}, "C13": {"Vzz_1e21_V_per_m2": 2.72, "asymmetry": 0.2}, "C14": {"Vzz_1e21_V_per_m2": 2.77, "asymmetry": 0.23}, "C15": {"Vzz_1e21_V_per_m2": 2.85, "asymmetry": 0.07}, "C16": {"Vzz_1e21_V_per_m2": 3.1, "asymmetry": 0.13}, "C17": {"Vzz_1e21_V_per_m2": 4.02, "asymmetry": 0.42}, "C18": {"Vzz_1e21_V_per_m2": 2.94, "asymmetry": 0.19}, "C19": {"Vzz_1e21_V_per_m2": 2.83, "asymmetry": 0.24}, "C20": {"Vzz_1e21_V_per_m2": 2.68, "asymmetry": 0.43}, "C21": {"Vzz_1e21_V_per_m2": 2.94, "asymmetry": 0.08}, "C22": {"Vzz_1e21_V_per_m2": 2.04, "asymmetry": 0.53}, "C23": {"Vzz_1e21_V_per_m2": 2.94, "asymmetry": 0.21}, "C24": {"Vzz_1e21_V_per_m2": 0.82, "asymmetry": 0.51}, "C25": {"Vzz_1e21_V_per_m2": -0.98, "asymmetry": 0.81}, "C26": {"Vzz_1e21_V_per_m2": 2.72, "asymmetry": 0.2}, "C27": {"Vzz_1e21_V_per_m2": 2.82, "asymmetry": 0.26}, "C28": {"Vzz_1e21_V_per_m2": 1.82, "asymmetry": 0.79}, "C29": {"Vzz_1e21_V_per_m2": 3.29, "asymmetry": 0.31}, "C30": {"Vzz_1e21_V_per_m2": 3.08, "asymmetry": 0.13}, "C31": {"Vzz_1e21_V_per_m2": 2.45, "asymmetry": 0.39}, "C32": {"Vzz_1e21_V_per_m2": 2.78, "asymmetry": 0.14}, "C33": {"Vzz_1e21_V_per_m2": 3.06, "asymmetry": 0.05}, "C34": {"Vzz_1e21_V_per_m2": 2.53, "asymmetry": 0.47}, "H1": {"Vzz_1e21_V_per_m2": 2.66, "asymmetry": 0.06, "isotope": "2H", "quadrupole_coupling_size_MHz": 0.184, "highest_NQR_line_MHz": 0.141}, "H2": {"Vzz_1e21_V_per_m2": 2.8, "asymmetry": 0.01, "isotope": "2H", "quadrupole_coupling_size_MHz": 0.194, "highest_NQR_line_MHz": 0.146}, "H3": {"Vzz_1e21_V_per_m2": 2.8, "asymmetry": 0.04, "isotope": "2H", "quadrupole_coupling_size_MHz": 0.194, "highest_NQR_line_MHz": 0.147}, "H4": {"Vzz_1e21_V_per_m2": 2.76, "asymmetry": 0.03, "isotope": "2H", "quadrupole_coupling_size_MHz": 0.191, "highest_NQR_line_MHz": 0.145}, "H5": {"Vzz_1e21_V_per_m2": 2.73, "asymmetry": 0.03, "isotope": "2H", "quadrupole_coupling_size_MHz": 0.189, "highest_NQR_line_MHz": 0.143}, "H6": {"Vzz_1e21_V_per_m2": 2.88, "asymmetry": 0.06, "isotope": "2H", "quadrupole_coupling_size_MHz": 0.199, "highest_NQR_line_MHz": 0.153}, "H7": {"Vzz_1e21_V_per_m2": 2.84, "asymmetry": 0.07, "isotope": "2H", "quadrupole_coupling_size_MHz": 0.196, "highest_NQR_line_MHz": 0.15}, "H8": {"Vzz_1e21_V_per_m2": 2.81, "asymmetry": 0.02, "isotope": "2H", "quadrupole_coupling_size_MHz": 0.194, "highest_NQR_line_MHz": 0.147}, "H9": {"Vzz_1e21_V_per_m2": 2.99, "asymmetry": 0.06, "isotope": "2H", "quadrupole_coupling_size_MHz": 0.207, "highest_NQR_line_MHz": 0.158}, "H10": {"Vzz_1e21_V_per_m2": 2.85, "asymmetry": 0.05, "isotope": "2H", "quadrupole_coupling_size_MHz": 0.197, "highest_NQR_line_MHz": 0.15}, "H11": {"Vzz_1e21_V_per_m2": 2.96, "asymmetry": 0.05, "isotope": "2H", "quadrupole_coupling_size_MHz": 0.205, "highest_NQR_line_MHz": 0.156}, "H12": {"Vzz_1e21_V_per_m2": 2.84, "asymmetry": 0.06, "isotope": "2H", "quadrupole_coupling_size_MHz": 0.197, "highest_NQR_line_MHz": 0.15}, "H13": {"Vzz_1e21_V_per_m2": 2.85, "asymmetry": 0.07, "isotope": "2H", "quadrupole_coupling_size_MHz": 0.197, "highest_NQR_line_MHz": 0.151}, "H14": {"Vzz_1e21_V_per_m2": 2.84, "asymmetry": 0.1, "isotope": "2H", "quadrupole_coupling_size_MHz": 0.196, "highest_NQR_line_MHz": 0.152}, "H15": {"Vzz_1e21_V_per_m2": 2.88, "asymmetry": 0.06, "isotope": "2H", "quadrupole_coupling_size_MHz": 0.199, "highest_NQR_line_MHz": 0.152}, "H16": {"Vzz_1e21_V_per_m2": 2.88, "asymmetry": 0.08, "isotope": "2H", "quadrupole_coupling_size_MHz": 0.199, "highest_NQR_line_MHz": 0.153}, "H17": {"Vzz_1e21_V_per_m2": 2.79, "asymmetry": 0.07, "isotope": "2H", "quadrupole_coupling_size_MHz": 0.193, "highest_NQR_line_MHz": 0.148}, "H18": {"Vzz_1e21_V_per_m2": 2.94, "asymmetry": 0.06, "isotope": "2H", "quadrupole_coupling_size_MHz": 0.203, "highest_NQR_line_MHz": 0.156}, "H19": {"Vzz_1e21_V_per_m2": 2.79, "asymmetry": 0.03, "isotope": "2H", "quadrupole_coupling_size_MHz": 0.193, "highest_NQR_line_MHz": 0.146}, "H20": {"Vzz_1e21_V_per_m2": 2.56, "asymmetry": 0.06, "isotope": "2H", "quadrupole_coupling_size_MHz": 0.177, "highest_NQR_line_MHz": 0.135}, "H21": {"Vzz_1e21_V_per_m2": 2.79, "asymmetry": 0.02, "isotope": "2H", "quadrupole_coupling_size_MHz": 0.193, "highest_NQR_line_MHz": 0.145}, "H22": {"Vzz_1e21_V_per_m2": 2.74, "asymmetry": 0.04, "isotope": "2H", "quadrupole_coupling_size_MHz": 0.19, "highest_NQR_line_MHz": 0.144}, "H23": {"Vzz_1e21_V_per_m2": 2.83, "asymmetry": 0.06, "isotope": "2H", "quadrupole_coupling_size_MHz": 0.195, "highest_NQR_line_MHz": 0.15}, "H24": {"Vzz_1e21_V_per_m2": 2.81, "asymmetry": 0.03, "isotope": "2H", "quadrupole_coupling_size_MHz": 0.194, "highest_NQR_line_MHz": 0.147}, "H25": {"Vzz_1e21_V_per_m2": 2.87, "asymmetry": 0.06, "isotope": "2H", "quadrupole_coupling_size_MHz": 0.199, "highest_NQR_line_MHz": 0.152}, "H26": {"Vzz_1e21_V_per_m2": 2.53, "asymmetry": 0.05, "isotope": "2H", "quadrupole_coupling_size_MHz": 0.175, "highest_NQR_line_MHz": 0.133}, "H27": {"Vzz_1e21_V_per_m2": 2.89, "asymmetry": 0.06, "isotope": "2H", "quadrupole_coupling_size_MHz": 0.2, "highest_NQR_line_MHz": 0.153}, "H28": {"Vzz_1e21_V_per_m2": 2.8, "asymmetry": 0.08, "isotope": "2H", "quadrupole_coupling_size_MHz": 0.193, "highest_NQR_line_MHz": 0.149}, "H29": {"Vzz_1e21_V_per_m2": 2.93, "asymmetry": 0.08, "isotope": "2H", "quadrupole_coupling_size_MHz": 0.203, "highest_NQR_line_MHz": 0.156}, "H30": {"Vzz_1e21_V_per_m2": 2.72, "asymmetry": 0.03, "isotope": "2H", "quadrupole_coupling_size_MHz": 0.188, "highest_NQR_line_MHz": 0.142}, "H31": {"Vzz_1e21_V_per_m2": 2.68, "asymmetry": 0.04, "isotope": "2H", "quadrupole_coupling_size_MHz": 0.185, "highest_NQR_line_MHz": 0.14}, "H32": {"Vzz_1e21_V_per_m2": 2.85, "asymmetry": 0.06, "isotope": "2H", "quadrupole_coupling_size_MHz": 0.197, "highest_NQR_line_MHz": 0.151}, "H33": {"Vzz_1e21_V_per_m2": 2.81, "asymmetry": 0.04, "isotope": "2H", "quadrupole_coupling_size_MHz": 0.195, "highest_NQR_line_MHz": 0.148}, "H34": {"Vzz_1e21_V_per_m2": 3.43, "asymmetry": 0.18, "isotope": "2H", "quadrupole_coupling_size_MHz": 0.237, "highest_NQR_line_MHz": 0.188}, "H35": {"Vzz_1e21_V_per_m2": 2.74, "asymmetry": 0.06, "isotope": "2H", "quadrupole_coupling_size_MHz": 0.19, "highest_NQR_line_MHz": 0.145}, "O1": {"Vzz_1e21_V_per_m2": -16.1, "asymmetry": 0.08, "isotope": "17O", "quadrupole_coupling_size_MHz": 9.94, "highest_NQR_line_MHz": 2.98}, "O2": {"Vzz_1e21_V_per_m2": -14.8, "asymmetry": 0.29, "isotope": "17O", "quadrupole_coupling_size_MHz": 9.16, "highest_NQR_line_MHz": 2.7}, "N1": {"Vzz_1e21_V_per_m2": 6.64, "asymmetry": 0.97, "Vzz_axis": "at 35° to its shortest bond (to C)", "isotope": "14N", "quadrupole_coupling_size_MHz": 3.28, "highest_NQR_line_MHz": 3.25}, "N2": {"Vzz_1e21_V_per_m2": -12.1, "asymmetry": 0.08, "Vzz_axis": "at 72° to its shortest bond (to C)", "isotope": "14N", "quadrupole_coupling_size_MHz": 5.97, "highest_NQR_line_MHz": 4.61}, "N3": {"Vzz_1e21_V_per_m2": -6.93, "asymmetry": 0.27, "Vzz_axis": "at 87° to the line to its nearest atom, an H", "isotope": "14N", "quadrupole_coupling_size_MHz": 3.43, "highest_NQR_line_MHz": 2.8}}}, "structure": {"cell": {"a": 6.176, "b": 7.564, "c": 14.281, "alpha": 101.45, "beta": 92.91, "gamma": 89.82}, "sites": [["C", "1a", 0, 0, 0], ["C", "1a", 0.0494, 0.0721, 0.7036], ["C", "1a", 0.1114, 0.1907, 0.7878], ["C", "1a", 0.1116, 0.7157, 0.8917], ["C", "1a", 0.1286, 0.8766, 0.5476], ["C", "1a", 0.1766, 0.7521, 0.3802], ["C", "1a", 0.2019, 0.9925, 0.6392], ["C", "1a", 0.2491, 0.861, 0.4658], ["C", "1a", 0.3302, 0.2286, 0.8102], ["C", "1a", 0.3418, 0.2637, 0.383], ["C", "1a", 0.38, 0.4505, 0.5466], ["C", "1a", 0.374, 0.4143, 0.0597], ["C", "1a", 0.4214, 0.0318, 0.6632], ["C", "1a", 0.4284, 0.1447, 0.3091], ["C", "1a", 0.4617, 0.323, 0.4705], ["C", "1a", 0.4839, 0.1479, 0.7482], ["C", "1a", 0.4585, 0.7027, 0.1688], ["C", "1a", 0.5048, 0.5089, 0.6294], ["C", "1a", 0.5692, 0.3918, 0.1222], ["C", "1a", 0.6407, 0.0763, 0.3188], ["C", "1a", 0.6756, 0.2549, 0.481], ["C", "1a", 0.6654, 0.7483, 0.2312], ["C", "1a", 0.7164, 0.442, 0.6395], ["C", "1a", 0.722, 0.8151, 0.8908], ["C", "1a", 0.7386, 0.9455, 0.2386], ["C", "1a", 0.759, 0.1308, 0.4041], ["C", "1a", 0.7999, 0.3181, 0.5669], ["C", "1a", 0.7878, 0.4801, 0.1156], ["C", "1a", 0.8085, 0.5469, 0.021], ["C", "1a", 0.8611, 0.6721, 0.4533], ["C", "1a", 0.9133, 0.5268, 0.2813], ["C", "1a", 0.933, 0.7807, 0.5392], ["C", "1a", 0.9307, 0.8084, 0.9523], ["C", "1a", 0.9831, 0.6544, 0.3725], ["H", "1a", 0.0512, 0.4432, 0.2554], ["H", "1a", 0.0666, 0.5769, 0.8593], ["H", "1a", 0.0364, 0.0756, 0.9452], ["H", "1a", 0.1426, 0.7888, 0.8349], ["H", "1a", 0.144, 0.9981, 0.0475], ["H", "1a", 0.1788, 0.3146, 0.3756], ["H", "1a", 0.218, 0.5027, 0.538], ["H", "1a", 0.261, 0.7158, 0.9359], ["H", "1a", 0.27, 0.7425, 0.3174], ["H", "1a", 0.2473, 0.3125, 0.0488], ["H", "1a", 0.3847, 0.3216, 0.8746], ["H", "1a", 0.3341, 0.0996, 0.2425], ["H", "1a", 0.3992, 0.9365, 0.4687], ["H", "1a", 0.3929, 0.4849, 0.0019], ["H", "1a", 0.4407, 0.607, 0.6872], ["H", "1a", 0.5426, 0.9717, 0.6144], ["H", "1a", 0.5722, 0.2757, 0.1564], ["H", "1a", 0.653, 0.1805, 0.7668], ["H", "1a", 0.5954, 0.8863, 0.9338], ["H", "1a", 0.6201, 0.7338, 0.3027], ["H", "1a", 0.6637, 0.68, 0.8582], ["H", "1a", 0.6991, 0.984, 0.1699], ["H", "1a", 0.7104, 0.5972, 0.4499], ["H", "1a", 0.7532, 0.8887, 0.8343], ["H", "1a", 0.8136, 0.4889, 0.7052], ["H", "1a", 0.7855, 0.4375, 0.2973], ["H", "1a", 0.8386, 0.7849, 0.6015], ["H", "1a", 0.9216, 0.0793, 0.4129], ["H", "1a", 0.8791, 0.0464, 0.6847], ["H", "1a", 0.9148, 0.9483, 0.2505], ["H", "1a", 0.9116, 0.3759, 0.1132], ["H", "1a", 0.9634, 0.2681, 0.5742], ["H", "1a", 0.8686, 0.0687, 0.041], ["H", "1a", 0.9638, 0.7639, 0.0959], ["H", "1a", 0.9894, 0.2558, 0.8349], ["O", "1a", 0.3466, 0.8135, 0.138], ["O", "1a", 0.7543, 0.4461, 0.9448], ["N", "1a", 0.4014, 0.5225, 0.1557], ["N", "1a", 0.8408, 0.6168, 0.2023], ["N", "1a", 0.8903, 0.7138, 0.0309]], "relaxed_in": "r²SCAN+rVV10", "starting_structure": "a measured one from the Crystallography Open Database"}, "ground_state": {"method": "r²SCAN+rVV10", "program": "dft", "energy_above_hull_meV_per_atom": 165, "magnetic_order": "none"}, "notes_on_the_results": {"notes": ["By Löwdin's projections, N1's p orbital along the axis of Vzz holds 1.09 electrons, and the two across it 1.41 each on average; N2's p orbital along the axis of Vzz holds 1.69 electrons, and the two across it 1.12 each on average; N3's p orbital along the axis of Vzz holds 1.60 electrons, and the two across it 1.24 each on average. These counts move charge from anions to cations, so they compare only between sites with like neighbours, and to about 0.03 electron. In our tests such counts followed large changes of a gradient, but not always those of about 10%.", "Where the asymmetry is near 1, Vzz's sign and axis say little.", "The remaining notes are on the crystal's structure and ground state.", "The crystal's relaxation moved far from the starting structure."]}, "run_times": {"this_property": ["r²SCAN+rVV10 single point with electric field gradients (74 atoms, 60 k-points): 28 s on 16 vCPUs (AMD EPYC).", "r²SCAN+rVV10 single point (74 atoms, 60 k-points): 1.8 min on 16 vCPUs (Intel Xeon).", "Together these used 35 vCPU-minutes."]}}